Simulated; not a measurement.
{"formula": "In2NbCl6", "space_group": "P2_1/c", "property": "altermagnetism and spin splitting", "method": {"name": "r²SCAN+rVV10", "program": "dft", "known_error": "Its classing of a given order agreed with a second analysis for all 137 antiferromagnets in our tests, so it is as sure as the calculated order and structure."}, "notes": ["These values belong to the calculated collinear order, which may well not be the real one, and another order would have others.", "The remaining notes are on the crystal's structure and ground state.", "Without a U, the gap in r²SCAN+rVV10 of a compound with moments on an open d shell can be several times too narrow.", "r²SCAN+rVV10 can choose the wrong magnetic order, or give one to a crystal that really has none."], "caution": "The crystal's structure or ground state is in some doubt; see the notes after the results.", "structure": {"cell": {"a": 6.82, "b": 6.76, "c": 12.312, "beta": 122.67}, "sites": [["In", "4e", 0.2649, 0.0306, 0.7637], ["Nb", "2a", 0, 0, 0], ["Cl", "4e", 0.2079, -0.0023, 0.2358], ["Cl", "4e", 0.2075, 0.712, 0.0083], ["Cl", "4e", 0.3047, 0.2028, 0.0104]], "relaxed_in": "r²SCAN+rVV10", "starting_structure": "a calculated one from the Alexandria database"}, "values": {"is_altermagnet": false, "largest_spin_moment_within_a_sphere_μB": 0.61, "best_other_order_less_best_altermagnet_meV_per_magnetic_atom": -6.1}, "ground_state": {"method": "r²SCAN+rVV10", "program": "dft", "energy_above_hull_meV_per_atom": 47, "magnetic_order": "antiferromagnetic", "kind_of_order_is_decided_in_this_method": false}, "notes_on_the_results": {"notes": ["In the calculated order, spins are parallel out to 6.76 Å, and opposed in all of the Nb–Nb pairs at 6.82 Å and in none at 7.02 Å. The real crystal's pattern can be another.", "It isn't an altermagnet, since a translation takes one spin's atoms to the other's, which makes the two spins' bands the same at every k-point. Of the orders that were searched, the best altermagnet lies 6.1 meV per Nb higher. That compares the best order of each sort on the structure and k-points of the search's rougher runs, and so leaves out what each gains by relaxing.", "The remaining notes are on the crystal's structure and ground state.", "The crystal's relaxation moved far from the starting structure.", "The magnetic order is undecided, since the lowest states are too close to rank with confidence.", "The gap depends on the order: in r²SCAN+rVV10 and on the same k-points, another state, with a net moment of 1.0 μB per formula unit, has a gap that is 0.23 eV narrower."]}}